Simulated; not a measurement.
{"formula": "TiCu4ZnAl2", "space_group": "P4/mmm", "property": "Bader charges", "method": {"name": "r²SCAN, with Bader's analysis of the density", "program": "our DFT code", "known_error": "In our tests on over 100 crystals, our DFT code's and VASP's mean charges of an element differed by 0.01 e in the median, and by about 0.3 e at most, in perchlorates, where our DFT code's match a calculation with all the electrons."}, "notes": ["Sites are numbered by element in the order of the structure's list, and are given only where an element's atoms differ by 0.05 e or more.", "A Bader charge is not an oxidation state: in a salt it's usually smaller, and in an alloy it also counts how the atoms share the space.", "Our own script averages the atoms' charges, and gives any maximum of the density on a bond between two like atoms of a non-metal or metalloid to those atoms.", "Electrons between the atoms, as in an electride, count as an atom's unless the density has a maximum there."], "values": {"mean_charges_e": {"Ti": 1.31, "Cu": -0.97, "Zn": 0.12, "Al": 1.23}, "charges_of_unlike_sites_e": {"Al1": 1.38, "Al2": 1.07}, "mean_basin_volumes_Å3": {"Ti": 10.3, "Cu": 16.0, "Zn": 12.5, "Al": 9.2}}, "structure": {"cell": {"a": 4.028, "c": 6.484}, "sites": [["Ti", "1a", 0, 0, 0], ["Cu", "4i", 0, 0.5, 0.2599], ["Zn", "1d", 0.5, 0.5, 0.5], ["Al", "1b", 0, 0, 0.5], ["Al", "1c", 0.5, 0.5, 0]], "relaxed_in": "r²SCAN", "starting_structure": "a calculated one from the Open Quantum Materials Database"}, "ground_state": {"method": "r²SCAN", "program": "our DFT code", "energy_above_hull_meV_per_atom": 49, "magnetic_order": "none"}, "run_times": {"this_property": ["Our DFT code, r²SCAN single point with Bader charges (8 atoms, 864 k-points): 23 s on 4 vCPUs (AMD EPYC)."]}}